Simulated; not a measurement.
{"formula": "Mn3GeO6", "space_group": "R3", "property": "a calculation that gave no result", "of": {"calculation": "magnetocrystalline anisotropy", "settings": {"functional": "r2SCAN", "self-consistent": false}}, "method": {"name": "magnetocrystalline anisotropy, for the crystal as relaxed in r²SCAN+U (U = 1.7 eV on Mn)", "program": "dft"}, "notes": ["The remaining notes are on the crystal's structure and ground state.", "In our tests on oxides, the gap in r²SCAN with a U missed measured ones by 0.5 eV on average, and was about as often too wide as too narrow.", "r²SCAN+U can choose the wrong magnetic order, or give one to a crystal that really has none."], "structure": {"cell": {"a": 5.023, "c": 14.259}, "sites": [["Mn", "3a", 0, 0, 0], ["Mn", "3a", 0, 0, 0.2052], ["Mn", "3a", 0, 0, 0.4805], ["Ge", "3a", 0, 0, 0.6836], ["O", "9b", 0.0159, 0.6316, 0.2657], ["O", "9b", 0.0429, 0.3437, 0.7487]], "relaxed_in": "r²SCAN+U (U = 1.7 eV on Mn)", "starting_structure": "a calculated one from the Alexandria database"}, "ground_state": {"method": "r²SCAN+U", "program": "dft", "energy_above_hull_meV_per_atom": 25, "magnetic_order": "ferrimagnetic"}, "notes_on_the_results": {"notes": ["The anisotropy is not settled, since the spins' response to spin–orbit coupling comes out unstable. An unstable response may be the method's fault, or the calculated collinear order may be no minimum."]}, "run_times": {"this_calculation": ["r²SCAN single point with force-theorem magnetic anisotropy, stopped by an error, 3 runs (10 atoms, 98 k-points, spin-polarised): 16 to 26 s each on 16 vCPUs (AMD EPYC), summing to 60 s."]}}